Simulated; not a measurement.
{"material": "amorphous Si₉₃Sr₇ oxide", "nominal_atomic_percent": {"O": 65.87, "Si": 31.74, "Sr": 2.39}, "how_its_cells_were_made": "The learned potential PET-MAD-S 1.6 cooled 6 melts of about 100 atoms (starting temperature 4100 to 4500 K) at 90 to 99 K/ps, with its pressure corrected to DFT's, to 45% of their starting temperature, and then to 300 K in a few ps. VASP, in r²SCAN+rVV10 without spin, then relaxed each glass's atoms and volume at 0 K. Springs kept the hot anions from pairing. So fast a quench leaves more disorder than a real glass has, and the composition may really crystallise or unmix.", "cell": "Number 3 of 6. One cell's values scatter about the glass's.", "atoms_in_the_cell": {"O": 66, "Si": 32, "Sr": 2}, "structure": {"method": "A learned potential's quench, last relaxed in r²SCAN+rVV10 by our DFT code.", "cubic_cell_side_angstrom": 11.467, "positions_angstrom": {"O": [[3.08, 1.14, 5.8], [9.24, 8.48, 1.3], [1.0, 11.46, 9.7], [7.99, 6.02, 4.65], [3.17, 4.34, 1.84], [7.36, 2.14, 1.28], [0.33, 8.28, 1.11], [1.87, 10.39, 2.93], [10.21, 4.59, 4.38], [4.87, 7.62, 9.83], [4.04, 5.84, 8.14], [5.46, 0.46, 0.84], [6.05, 4.51, 7.1], [8.13, 11.27, 2.72], [7.01, 7.74, 2.37], [1.21, 7.65, 10.23], [10.52, 2.92, 8.61], [0.3, 9.23, 8.46], [9.54, 0.76, 0.69], [0.71, 4.72, 2.61], [10.81, 9.53, 3.22], [8.47, 3.91, 6.14], [9.69, 4.6, 1.86], [4.56, 3.28, 8.83], [5.1, 8.45, 4.08], [5.05, 9.98, 10.77], [0.6, 4.26, 7.07], [2.94, 11.29, 7.99], [10.06, 5.98, 6.53], [7.07, 2.03, 7.19], [9.43, 3.97, 10.84], [8.18, 6.12, 0.55], [11.24, 1.94, 6.16], [6.98, 8.26, 11.27], [3.15, 1.44, 10.1], [8.72, 1.6, 9.84], [10.01, 10.7, 9.99], [1.82, 6.12, 0.65], [3.27, 7.25, 5.51], [1.17, 8.53, 4.72], [7.08, 0.61, 4.92], [0.97, 6.02, 5.27], [5.11, 6.04, 2.86], [9.54, 0.08, 5.24], [5.08, 8.08, 7.03], [4.75, 8.19, 1.21], [5.16, 2.86, 11.33], [2.33, 6.68, 3.13], [2.92, 1.67, 1.68], [8.99, 1.91, 3.31], [5.29, 2.38, 5.3], [0.71, 6.74, 7.82], [5.15, 2.75, 2.47], [2.82, 8.23, 8.3], [10.75, 6.16, 11.36], [10.58, 6.84, 2.92], [10.77, 11.38, 7.57], [3.05, 3.07, 4.05], [7.55, 11.0, 10.9], [3.51, 3.78, 6.53], [5.28, 0.17, 6.8], [1.49, 2.08, 8.16], [3.66, 9.91, 5.77], [5.63, 0.91, 9.71], [8.01, 3.88, 8.74], [0.55, 10.98, 5.19]], "Si": [[10.7, 5.21, 3.0], [5.73, 2.05, 1.14], [5.4, 7.56, 2.69], [5.37, 8.41, 11.16], [3.71, 11.31, 6.56], [7.39, 3.62, 7.28], [5.98, 11.3, 10.87], [7.87, 7.67, 1.02], [4.36, 8.44, 5.56], [3.68, 2.6, 5.43], [10.58, 8.31, 2.2], [2.15, 0.86, 8.95], [1.93, 7.13, 4.63], [2.06, 5.46, 2.1], [8.47, 0.55, 4.15], [4.52, 4.39, 7.64], [8.54, 1.17, 1.89], [0.8, 9.92, 3.96], [9.19, 3.1, 9.51], [10.93, 0.35, 6.01], [8.99, 0.27, 10.69], [11.24, 10.67, 8.93], [4.25, 7.45, 8.31], [0.64, 7.04, 0.1], [0.2, 2.79, 7.48], [6.2, 1.27, 6.08], [9.53, 5.22, 0.36], [4.62, 2.17, 9.97], [9.11, 5.24, 5.42], [3.46, 2.9, 2.48], [1.27, 7.96, 8.66], [0.19, 5.76, 6.66]], "Sr": [[6.95, 4.69, 3.07], [2.8, 10.98, 1.0]]}}, "density": {"method": "The volume that VASP's r²SCAN+rVV10 gave after the learned potential's quench.", "known_error": "It was 4% from the measured density (root mean square) in 45 oxide glasses and dense films.", "g_per_cm3": 2.35}, "thermal_conductivity": {"method": "Calculated by the harmonic theory of Allen and Feldman, in r²SCAN+rVV10 without spin, by our plane-wave PAW DFT code. That relaxed the cell's atoms again at its volume, to 0.003 eV/Å, and found its force constants by perturbation theory, at 500 eV and Γ. They were interpolated to 4×4×4 wavevectors, with the long-ranged forces of the Born charges. A mode's diffusivity sums its couplings to the others by the heat flux, and we gave that sum's delta function a Gaussian's standard deviation of 1.5 meV, which is four spacings of the lower half of the modes. The modes have Bose–Einstein statistics, and the structure is frozen at every temperature. Anharmonicity, the long free paths of sound waves, any electrons' heat and a film's interfaces are left out.", "known_error": "It usually reads low, and it failed its check on films. For about 55 bulk oxide glasses at room temperature, it gave a median 0.8 of the measured value, and 0.65 to 1.1 for eight in ten. About a quarter of those were measured as diffusivities, which we multiplied by our own heat capacities. For 19 oxide and nitride films the median was 0.8 too, but that range was 0.5 to 1.6, and it predicted the changes between one laboratory's films no better than assuming none. In–Zn and In–Ga–Zn oxides read 0.45 to 0.75, and no oxide of Hf or Zr could be checked. Other temperatures are nearly unchecked, and the cold values can be much lower still, as Si₃N₄'s was at 100 K.", "at_300_k_w_per_m_k": 0.903, "along_x_y_and_z_at_300_k_w_per_m_k": [0.834, 0.873, 1.0], "by_temperature_w_per_m_k": {"100 K": 0.451, "150 K": 0.625, "200 K": 0.748, "250 K": 0.836, "300 K": 0.903, "400 K": 0.994, "500 K": 1.05, "600 K": 1.09}}, "dielectric_response": {"method": "Perturbation theory in r²SCAN+rVV10 by our DFT code, on a shifted 2×2×2 mesh, with the ions' part from the harmonic modes at Γ. One soft mode can dominate that part in a cell.", "known_error": "These weren't themselves checked against measurements. In 356 oxide cells both constants were a median 2% above those of a method in VASP, whose static constant erred by about 25% against measured oxides. That one was 1.6 to 1.8 times too high for five of nine films with much La or Zr, and only 0.4 to 0.6 of the four highest measured constants, those of Nb₂O₅, SrTa₂O₆, LaLuO₃ and a bismuth borate.", "electronic_dielectric_constant": 2.19, "static_dielectric_constant": 4.76, "mean_born_charges_e": {"O": -1.61, "Si": 3.18, "Sr": 2.38}}, "run_times": ["r²SCAN+rVV10 relaxation, perturbation theory with a field and Allen–Feldman sums in our DFT code (100 atoms): 410 s on 16 vCPUs (AMD EPYC)."]}